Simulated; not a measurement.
{"film": "amorphous In–Ga–Zn oxide (In:Ga:Zn = 3:2:1)", "defect": "an oxygen vacancy", "method": "Plane-wave PAW DFT in VASP 6.6.1, with the potentials In_d, Ga_d_GW, Zn, O and H, at 450 eV, in a periodic amorphous cell of about 72 metal atoms, made self-consistent at the one k-point (¼, ¼, ¼). Each run begins with a rough one in PBEsol, which in a charged cell gives a BRMIX warning, as it starts from neutral atoms. Every run is a single point at a structure that r²SCAN relaxed in our DFT code, in a cell that a learned potential had quenched. A defect's structure is a minimum from a search about one site. It needn't be the lowest there, nor its charge the stable one. The cell has one defect for about 100 O, and a uniform background cancels any charge. Its O are matched to the perfect film's by the least movement, which also names any vacant site, and a distance from the defect is from the nearest of that site and its H. r²SCAN and LAK are meta-GGAs, and HSE06 is a screened hybrid. A shift is a core electron's binding energy, as XPS sees it, less its element's mean in the perfect cell. An initial-state shift has no hole, and is that of the depth of r²SCAN's 1s level, for the metals too. A shift with the hole comes from the cost in total energy of taking an electron from one atom's O 1s, In 3d, Ga 2p or Zn 2p shell and out of the cell, while the valence electrons relax, without spin, and the atoms and the other core electrons are held. That cost less the 1s level's depth is set against its mean over eight O, or two atoms of that metal, drawn at random from the perfect cell, and the difference is added to the initial-state shift. A defect's cell is aligned with the perfect one on the levels of the half of the atoms that lie furthest from the defect. The atoms described are any hydroxyl's O, the nearest metal to any H on metal and, where electrons are trapped, the nearby metal or pair of metals whose spheres gain most s electrons in r²SCAN. Beside an H, those must also match the metals that hold the electrons in our DFT code. If that leaves no O or no metal, the most changed one is added, which is that within 4 Å whose 1s level the defect moves most, up or down. In, Ga and Zn count as bonded to O within 2.65, 2.35 and 2.5 Å, and to H within 2.45, 2.2 and 2.25, and H to O within 1.3.", "film's_making": "The film is modelled by 8 cubic, periodic and stoichiometric cells of 174 atoms, with no surface and no hydrogen of their own. A learned potential cooled each from a melt, at 10 K/ps from 1,900 to 700 K, at no pressure. r²SCAN relaxed the cells to zero pressure, though a cube keeps a shear stress of about 1 GPa, and aged them: it put a vacancy (neutral, and +2) or a proton at each O, or a hydride beside each metal atom, relaxed, undid that and relaxed again, and kept any form that was over 0.04 eV lower with no O–O or metal–metal bond. A wider search can still find lower ones. A sputtered or ALD film isn't made so, and its structure may differ.", "known_errors": "An initial-state shift can have the wrong sign beside a defect: in our first 450 or so defects, r²SCAN's hole added 0.4 to 1.0 eV at a hydroxyl, and took 0.3 to 1.0 eV from a metal with trapped electrons, 0.2 ± 0.1 from a hydride's metal and 0.1 ± 0.2 from an O beside a vacancy. Beside a charged defect that was alone, with no free carriers, the shifts would be roughly 0.2 eV higher for each positive charge and lower for each negative one, which can be 100% of them, and that isn't added. The few drawn atoms leave the zero of the shifts with a hole unsure by about 0.04 eV, or 8% of a shift of 0.5 eV. In five defects' cells, a cutoff of 600 eV or four k-points moved r²SCAN's shifts by at most 0.01 eV, or 2% of their mean size. Between gases, such shifts were within about 5% of those of PySCF with all electrons, though each metal had only two or three gases. No larger cell was tried, and no second code has repeated a film.", "lab_check": "Against hydroxyls' measured O 1s shifts in eight crystalline hydroxides and oxyhydroxides, r²SCAN's were 14% (0.16 eV) off on average, mostly too small, which passes our bar of 25%. LAK's and HSE06's were 12% off. In amorphous InGaZnO₄, ZnGa₂O₄ and ZnAl₂O₄, seven separations of O 1s from a metal's line, less the same in that metal's own oxide, were 92% (0.23 eV) off in r²SCAN, which misses that bar, though the sources themselves scatter by 0.1 to 0.3 eV. The shifts of metal–metal bonds in GaSe and InSe had the right sign and were 33% too small, but are too few for a test. No shift at a vacancy or a hydride was checked.", "series": "XPS shifts: oxygen vacancies in amorphous In–Ga–Zn oxide (In:Ga:Zn = 3:2:1)", "cell": {"name": "cell 5, site 110", "atoms_with_no_defect": "In36 Ga24 Zn12 O102", "side_Å": 12.98, "film's_density_g/cm³": 6.15}, "charge": "0", "metals_about_the_vacant_site_in_the_perfect_film": "InGaZn", "atoms_within_4_Å_of_the_defect_or_described_below,_by_their_numbers_in_this_cell,_xyz_in_Å": "the vacant site: 0.00 0.00 0.00; In 25: -1.00 -1.00 -1.04; Ga 58: 0.78 2.15 -0.88; O 86: -0.40 2.50 0.46; Zn 63: -1.11 1.37 1.94; Zn 64: 1.76 -1.85 0.79; O 157: 2.41 1.46 -0.36; O 107: 1.91 -1.73 -1.25; O 72: -0.10 -3.00 0.26; O 81: -2.50 0.46 -1.71; O 144: -1.62 -0.34 2.65; O 95: 0.96 -1.80 2.59; O 127: 1.60 1.25 2.60; In 22: -1.25 -2.29 2.03; O 124: -0.53 -0.97 -3.25; O 150: -0.01 2.31 -2.55; Zn 69: 3.16 0.99 1.51; In 8: 3.50 -0.27 -1.15; O 100: -2.96 -2.17 0.71; O 153: 3.54 -0.94 1.00; O 78: -2.93 2.04 1.41; Ga 50: 1.36 -0.28 3.61; O 126: 2.58 0.29 -3.00", "about_this_form": ["In r²SCAN this form's highest filled level lies over the conduction edge or within 0.3 eV of it, so in a larger cell the band may take its electrons."], "atoms": [{"line": "O 1s of atom 72", "is": "the most changed O within 4 Å", "neighbours_(and_how_many_O_each_metal_has)": "Ga at 1.89 Å (4 O), In at 2.22 Å (6 O), Zn at 2.25 Å (5 O), In at 2.46 Å (6 O), In at 2.54 Å (4 O)", "from_the_defect_Å": 3.01, "in_the_perfect_film": "Ga at 1.92 Å (4 O), In at 2.27 Å (6 O), Zn at 2.28 Å (5 O), In at 2.33 Å (6 O), In at 2.51 Å (6 O)", "moved_from_there_Å": 0.1, "initial-state_shift_in_r²SCAN_eV": 0.08, "of_which_the_change_from_the_perfect_film_eV": -0.41, "shift_with_the_hole_eV": {"r²SCAN": -0.36, "LAK": -0.4, "HSE06": -0.42}}, {"line": "In 3d of atom 25", "is": "a metal with a share of the trapped electrons", "neighbours": "O at 2.21, 2.26, 2.34 and 2.54 Å; nearest metal Ga at 3.19 Å", "from_the_defect_Å": 1.75, "in_the_perfect_film": "O at 2.09, 2.14, 2.19, 2.26, 2.33 and 2.36 Å; nearest metal Ga at 3.09 Å", "moved_from_there_Å": 0.4, "s_electrons_gained_in_r²SCAN": 0.25, "initial-state_shift_in_r²SCAN_eV": 0.16, "of_which_the_change_from_the_perfect_film_eV": -0.09, "shift_with_the_hole_eV": {"r²SCAN": -0.89, "LAK": -0.88, "HSE06": -1.05}}], "other_atoms_within_4_Å": {"columns": "the atom (and its neighbours), its distance from the defect in Å, its initial-state shift in r²SCAN, and the change in that from the perfect film, in eV", "rows": ["Ga 58 (4 O) 2.45 0.32 0.41", "O 86 (InGaZn) 2.57 0.38 0.38", "Zn 63 (4 O) 2.63 0.02 0.17", "Zn 64 (5 O) 2.67 0.34 0.13", "O 157 (In2GaZn) 2.84 0.34 0.22", "O 107 (In3Zn) 2.86 -0.21 0.12", "O 81 (In3Ga) 3.07 -0.08 -0.12", "O 144 (InGaZn) 3.12 -0.56 0.02", "O 95 (In2GaZn) 3.30 0.54 -0.08", "O 127 (InGaZn) 3.30 0.27 -0.02", "In 22 (6 O) 3.31 0.26 -0.12", "O 124 (In4) 3.43 -0.11 -0.09", "O 150 (In2Ga) 3.44 0.07 0.05", "Zn 69 (4 O) 3.64 0.21 0.04", "In 8 (6 O) 3.70 -0.32 0.07", "O 100 (In2Zn, was In3Zn) 3.74 -0.53 -0.35", "O 153 (In2Zn2) 3.80 0.06 -0.02", "O 78 (In2GaZn, was InGaZn) 3.84 -0.03 0.11", "Ga 50 (4 O) 3.87 -0.08 -0.03", "O 126 (In2Ga) 3.97 -0.46 0.06"]}, "initial-state_shifts_in_r²SCAN_of_the_cell's_101_O": {"mean_change_from_the_perfect_film_of_the_14_within_4_Å_eV": -0.01, "greatest_eV": {"here": 0.88, "at_the_same_sites_in_the_perfect_film": 0.63}, "number_over_+0.8_eV": {"here": 1, "at_the_same_sites_in_the_perfect_film": 0}}, "mean_seconds_for_one_hole_on_16_vCPUs,_with_the_last_two_starting_from_r²SCAN's_orbitals": {"the start in PBEsol": 292, "r²SCAN": 433, "LAK": 578, "HSE06": 2920}, "run_times": ["r²SCAN ground state, with core levels and field gradients, in VASP, 2 runs (173 to 174 atoms): 596 to 654 s each on 16 vCPUs (Intel Xeon).", "single points with a core hole in r²SCAN, then LAK, then HSE06, in VASP, 2 runs (173 atoms): 3,783 to 4,663 s each on 16 vCPUs (AMD EPYC, Intel Xeon).", "LAK ground state, with core levels and field gradients, in VASP (173 atoms): 601 s on 16 vCPUs (Intel Xeon).", "HSE06 ground state, with core levels and field gradients, in VASP (173 atoms): 3,965 s on 16 vCPUs (AMD EPYC)."]}